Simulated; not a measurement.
{"formula": "SrCu4Al8", "space_group": "I4/mmm", "property": "relaxed structure and formation energy", "method": {"name": "r²SCAN", "program": "dft", "known_error": "On alloys and other crystals with few anions or none in our tests, it missed measured formation enthalpies by 0.05 eV per atom and volumes by 1.5% on average. Its competing phases and elements may have used one too. Put on one zero, their energies agreed within 0.13 meV per atom in nine of ten, but about one magnetic run in fifty ended in another state."}, "notes": ["A learned potential took the relaxation's first steps, and DFT finished it. No distortion of lower symmetry was looked for, except any that an order of spins or orbitals brings, so the crystal may be unstable against one.", "The hull is built from a list of measured and predicted phases of these elements, in the same method. Most of those were relaxed by a learned potential and then loosely by DFT, which in a few left the potential's cell as it was.", "In our tests the cohesive energies of 22 transition metals missed by 0.4 eV per atom on average, and a compound carries its elements' errors in proportion.", "The states at the Fermi level are averaged over about 0.1 eV.", "A label such as Al1 counts that element's sites, in the structure's order.", "The formation energy is relative to fcc Sr (ferromagnetic in r²SCAN, unlike the real metal; the moments lower that metal by about 8 meV per Sr atom), fcc Cu and fcc Al.", "Our list of phases has no other structure of this formula, so none was compared."], "values": {"formation_energy_eV_per_atom": -0.259, "energy_above_hull_meV_per_atom": 31, "cohesive_energy_eV_per_atom": 3.81, "band_gap_eV": 0.0, "states_at_fermi_level_per_eV_per_atom": 0.21, "unenhanced_sommerfeld_coefficient_mJ_per_K2_per_mol_of_atoms": 0.49, "density_g_per_cm3": 4.59, "volume_Å3_per_atom": 15.51, "magnetic_order": "none", "dimensions_of_bonding": 3, "is_polar": false, "nearest_neighbours_Å": {"Cu–Al": 2.57, "Cu–Cu": 2.57, "Al–Al": 2.66, "Sr–Al": 3.1}, "neighbours": {"Sr": "12 Al (4 at 3.10 and 8 at 3.24 Å) and 8 Cu at 3.39 Å", "Cu": "2 Cu at 2.57 Å, 8 Al (4 at 2.57 and 4 at 2.71 Å) and 2 Sr at 3.39 Å [icosahedron]", "Al1": "9 Al (5 at 2.66 to 2.80 and 4 at 3.18 Å), 4 Cu at 2.71 Å and 1 Sr at 3.10 Å", "Al2": "4 Cu at 2.57 Å, 6 Al (2 at 2.79 and 4 at 2.80 Å) and 2 Sr at 3.24 Å [distorted icosahedron]"}, "lowest_mixture_of_other_formulas": [{"formula": "SrCu2Al5", "space_group": "Immm", "share_of_atoms": 0.547, "formation_energy_eV_per_atom": -0.324, "structure_is_from": "Alexandria"}, {"formula": "CuAl2", "space_group": "Fm-3m", "share_of_atoms": 0.333, "formation_energy_eV_per_atom": -0.211, "structure_is_from": "the Materials Project"}, {"formula": "SrCu7Al6", "space_group": "Cmcm", "share_of_atoms": 0.12, "formation_energy_eV_per_atom": -0.351, "structure_is_by_analogy": true}], "energy_above_that_mixture_meV_per_atom": 31}, "structure": {"cell": {"a": 8.864, "c": 5.132}, "sites": [["Sr", "2a", 0, 0, 0], ["Cu", "8f", 0.25, 0.25, 0.25], ["Al", "8i", 0.35, 0, 0], ["Al", "8j", 0.2764, 0.5, 0]], "relaxed_in": "r²SCAN", "before_relaxation": {"source": "a calculated one, made by putting other elements into a structure from the Materials Project or the Crystallography Open Database and relaxing it with the learned potential PET-OMat", "space_group": "I4/mmm", "cell": {"a": 8.918, "c": 5.165}, "sites": [["Sr", "2a", 0, 0, 0], ["Cu", "8f", 0.25, 0.25, 0.25], ["Al", "8i", 0.3498, 0, 0], ["Al", "8j", 0.2766, 0.5, 0]]}}, "notes_on_the_results": {"notes": ["The relaxed crystal is itself among the listed phases, one built by analogy with a form of CaCu₄Al₈.", "No lower state came from starting with parallel spins."]}, "run_times": {"relaxation_and_ground_state": ["The learned potential PET-MAD, first guess at the structure, which DFT may not use (13 atoms): 12 s on 4 vCPUs (Intel Xeon).", "r²SCAN single point, 5 runs (13 atoms): from 10 s (45 k-points, spin-polarised) to 26 s (500 k-points) on 4 vCPUs (AMD EPYC), summing to 83 s.", "r²SCAN relaxation, 2 runs (13 atoms): 9 s (180 k-points, 5 steps) and 12 s (500 k-points, 4 steps) on 16 vCPUs (AMD EPYC).", "r²SCAN single point with band energies (13 atoms, 256 k-points, bands at 140 k-points): 11 s on 16 vCPUs (AMD EPYC).", "Together these used 15 vCPU-minutes."]}}